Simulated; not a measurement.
{"formula": "La2GaN3", "space_group": "C2/c", "property": "point defect", "of": {"defect": "O on N's site", "site": ["N", "8f", 0.1741, 0.3229, 0.3703]}, "method": {"name": "HSE06 supercell at one k-point, with the atoms held where r²SCAN left them after a search in PBEsol, and corrected for its size", "program": "VASP 6.6.1, with our DFT code for the band gap and the permittivities, and pydefect 0.10.1 for the correction"}, "notes": ["Only the nearest neighbours are listed, so longer bonds may be left out.", "The remaining notes are on the crystal's structure and ground state.", "The gap in r²SCAN is typically 20 to 30% too narrow, by our tests."], "caution": "Some of these results are doubtful; see the notes after them.", "structure": {"cell": {"a": 5.714, "b": 10.932, "c": 11.993, "beta": 93.48}, "sites": [["La", "8f", 0.2391, 0.1053, 0.4252], ["La", "8f", 0.2395, 0.2068, 0.8491], ["Ga", "8f", 0.2308, 0.4985, 0.3372], ["N", "4e", 0, 0.5982, 0.25], ["N", "4e", 0, 0.9926, 0.25], ["N", "8f", 0.1741, 0.3229, 0.3703], ["N", "8f", 0.2176, 0.1005, 0.0286]], "relaxed_in": "r²SCAN", "starting_structure": "a calculated one from the Materials Project"}, "values": {"host_band_gap_eV": 2.63, "stable_charges": [1, -1], "further_charges_may_be_stable": true, "transition_levels": [{"charges": "+1/-1", "above_valence_band_eV": 2.52, "below_conduction_band_eV": 0.1}]}, "ground_state": {"method": "r²SCAN", "program": "our DFT code", "energy_above_hull_meV_per_atom": 0, "magnetic_order": "none"}, "notes_on_the_results": {"notes": ["Charges from +1 to −1 were calculated, in a supercell of 72 atoms whose images lie 10.2 Å apart. There, at one mean-value k-point, away from Γ, VASP relaxed 13 defect structures with PBEsol, and then, with r²SCAN, the best at each charge that the defect held. A relaxation stops, often at its first step in the second functional, once it is predicted to gain under 4 meV more in the first or 8 meV in the second, and that gain is counted. One that runs out of steps may have up to 50 meV left. The size correction (after Kumagai and Oba) uses a static permittivity of 35 to 42 by axis. Of three sites it is on the one that is lowest at a charge of +1, by 0.16 and 0.28 eV in PBEsol. Its other charges were started only there, and on another site its levels may differ. Of the four sites that N has, only three were calculated.", "VASP then ran HSE06 on three of the defect's structures and on the perfect cell, with the atoms held. Those are the states that were stable in r²SCAN or might become so, and the hybrid hasn't tested any other charge. The valence-band top is the perfect cell's highest level, moved by r²SCAN's step from its k-point to the true top, and the gap of 2.6 eV is HSE06's by our DFT code.", "As the Fermi level rises through the gap, the defect's charge goes from +1 to −1. (+1/−1) lies 2.52 eV above the valence-band top and 0.10 eV below the conduction-band bottom. It takes more than one electron at once, but there the charge 0 lies 0.09 eV higher by a hydrogen-like estimate, so near that a negative U isn't shown.", "Counting from the valence-band top, the study from r²SCAN's energies, in the same gap, has (+1/−1) at 2.47 eV.", "At a charge of +1, it has 1 Ga at 2.01 Å and 4 La at 2.53 to 2.77 Å, where N had 1 Ga at 1.99 Å and 4 La at 2.49 to 2.73 Å. At a charge of −1, it has 4 La at 2.16 to 2.83 Å, where N had 1 Ga at 1.99 Å and 4 La at 2.49 to 2.73 Å (of which 1 Ga is now 2.66 Å away), and lies 0.5 Å off the site.", "Much of the conduction-band bottom lies on La, whose 4f levels r²SCAN misplaces, so the defect's levels are less sure than usual.", "The level (+1/−1) lies so near the conduction-band bottom that the charge −1 may not be stable. HSE06 often makes so wide a gap too narrow, by a few tenths of an eV or, in the widest, by over 2 eV, so levels may lie further from one edge or both than is given, and one just inside the true gap may be missed."], "on_the_method": {"known_error": "Twenty donors' levels were 0.13 eV from measured ones on average, but the eight deeper than 0.1 eV were 0.3 off and the worst 1.2."}}, "run_times": {"this_property": ["Our DFT code, r²SCAN single point (24 atoms, 30 k-points): 16 s on 4 vCPUs (AMD EPYC).", "Our DFT code, HSE06 single point with band energies (24 atoms, 30 k-points, bands at 3 k-points): 4.5 min on 16 vCPUs (AMD EPYC).", "Our DFT code, r²SCAN single point with band energies (24 atoms, 75 k-points, bands at 4 k-points): 12 s on 16 vCPUs (AMD EPYC).", "Our DFT code, r²SCAN DFPT Γ-point phonons, permittivity and Born charges with their ground state (24 atoms, 48 k-points, further k-points of its own for the field's response): 1.7 min on 16 vCPUs (AMD EPYC).", "pydefect, finite-size charge corrections, 21 runs: 2 to 4 s each on 4 vCPUs (AMD EPYC), summing to 50 s.", "Its runs, timed or not, include those on the perfect crystal, and the semilocal search for the defect's structures."]}}